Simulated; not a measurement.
{"formula": "La2PtCu3", "space_group": "Fmmm", "property": "orbital make-up of the electronic states", "method": {"name": "r²SCAN, with Löwdin's projections of the states", "program": "our DFT code", "known_error": "In our tests on 61 crystals, our DFT code and VASP agreed within 0.05 eV on a centre and 1 point on a share nine times in ten, but another choice of orbitals often changes a share by 10 to 60% of itself, and typically moves a centre by 0.1 eV, or by 0.3 for an early metal's d and 0.7 for a metal's p."}, "notes": ["Our DFT code projects the states on free atoms' orbitals, made orthogonal by Löwdin's method, and our own script averages over energy, so counts and shares are approximate.", "A shell's centre is the mean energy of the middle 80% of its filled states, over all its element's atoms, and its marks are the means around their 10% and 90% points. Its count includes its share of the bonds, so a formally empty shell has one too.", "Energies are from the Fermi level, and states are counted down to −12 eV, or −17 for La 5d. A shell may have gaps between its marks, so its centre is a mean and needn't be a level. Weight in a distant band can pull a mark far out, and the centre too.", "Densities of states are of both spins, and are converged to about 5%, except beside narrow peaks and in dips. Those at the Fermi level are averaged over about 0.1 eV, so beside a steep edge they take in its tail.", "The rest of the states lies in shells that aren't named, such as most elements' outer s, or in no orbital, as between the atoms. Most metals' empty p shells aren't projected on, so their neighbours' counts and shares take in part of that weight.", "The d shell of La is wide enough to take in part of the neighbours' states, so its weight in the filled states and at the Fermi level can be too high.", "The f shell of La is empty in the free atom, so its count is mixed in from other states, and its weight in the filled states and at the Fermi level depends much on the projection.", "These states are calculated without spin–orbit coupling, which would split Pt 5d."], "values": {"filled_shells": {"La 5d": {"electrons_per_atom": 2.2, "centre_eV": -2.55, "lower_mark_eV": -4.9, "upper_mark_eV": -0.2}, "La 4f": {"electrons_per_atom": 0.2, "centre_eV": -2.23, "lower_mark_eV": -4.1, "upper_mark_eV": -0.2}, "Pt 5d": {"electrons_per_atom": 9.1, "centre_eV": -3.37, "lower_mark_eV": -4.5, "upper_mark_eV": -2.0}, "Cu 3d": {"electrons_per_atom": 9.7, "centre_eV": -3.09, "lower_mark_eV": -4.0, "upper_mark_eV": -2.2}}, "states_at_the_fermi_level_per_eV_per_atom": 0.78, "mean_states_per_eV_per_atom_in_ranges_from_the_fermi_level": {"−1.5 to 0 eV": 0.45, "−0.3 to 0 eV": 0.68, "0 to 0.3 eV": 0.63, "0 to 1.5 eV": 0.87}, "shares_at_the_fermi_level_percent": {"La 5d": 54, "Cu 3d": 6, "La 4f": 5, "Pt 5d": 4, "the rest": 31}, "states_at_the_fermi_level_per_eV_per_atom_of_its_element": {"La 5d": 1.27, "La 4f": 0.12, "Pt 5d": 0.2, "Cu 3d": 0.095}}, "structure": {"cell": {"a": 7.784, "b": 8.709, "c": 14.924}, "sites": [["La", "8f", 0.25, 0.25, 0.25], ["La", "8g", 0.2464, 0, 0], ["Pt", "8i", 0, 0, 0.1658], ["Cu", "8i", 0, 0, 0.3376], ["Cu", "16m", 0, 0.2425, 0.4186]], "relaxed_in": "r²SCAN", "starting_structure": "a calculated one from the Alexandria database"}, "ground_state": {"method": "r²SCAN", "program": "our DFT code", "energy_above_hull_meV_per_atom": 26, "magnetic_order": "none"}, "notes_on_the_results": {"notes": ["Within 1.5 eV of the Fermi level the density of states, per eV and atom and averaged over about 0.1 eV, is highest (1.30) at +1.20 eV. Within 1.5 eV of the Fermi level it is lowest (0.27) at −0.50 eV."]}, "run_times": {"this_property": ["Our DFT code, r²SCAN single point with density of states (12 atoms, 7×7×7 k-mesh, 12×12×12 k-mesh for the density of states): 57 s on 16 vCPUs (AMD EPYC)."]}}